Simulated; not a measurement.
{"formula": "HgGeWO6", "space_group": "P312", "property": "band gap", "method": {"name": "HSE06, without phonons or spin–orbit coupling, but for the values that name the coupling", "program": "dft", "known_error": "In our tests on 25 oxides of early transition metals to which it gave 2 to 4 eV, HSE06 missed the measured gap, mostly an edge of absorption, by 0.4 eV on average, and was usually too wide."}, "notes": ["HSE06's band edges were sought on its k-mesh, at points where the ground state's bands lie at or near their edges, and where its own levels pointed to a narrower gap. So a place that symmetry doesn't fix is usually taken from those bands, and is only rough.", "The change that spin–orbit coupling makes to the gap is from HSE06 made self-consistent with it.", "Coordinates of k are in the reciprocal axes of the conventional cell."], "structure": {"cell": {"a": 5.095, "c": 4.909}, "sites": [["Hg", "1a", 0, 0, 0], ["Ge", "1d", "1/3", "2/3", 0.5], ["W", "1f", "2/3", "1/3", 0.5], ["O", "6l", 0.004, 0.3807, 0.2872]], "relaxed_in": "r²SCAN", "starting_structure": "a calculated one from the Alexandria database"}, "values": {"band_gap_eV": 3.07, "gap_type": "indirect", "valence_top_at": "near k = (0.33, 0.33, 0.17)", "conduction_bottom_at": "Γ", "least_direct_gap_eV": 3.59, "least_direct_gap_at": "M", "band_gap_with_spin_orbit_eV": 3.0, "least_direct_gap_with_spin_orbit_eV": 3.51}, "ground_state": {"method": "r²SCAN", "program": "dft", "energy_above_hull_meV_per_atom": 100, "band_gap_eV": 2.08, "band_gap_with_spin_orbit_eV": 2.01, "magnetic_order": "none"}, "run_times": {"this_property": ["HSE06 single point with band energies, 2 runs (9 atoms): 17 s (4×4×4 k-mesh, bands at 2 k-points) and 24 s (96 k-points, bands at 4 k-points) on 16 vCPUs (Intel Xeon).", "HSE06+SOC single point with band energies (9 atoms, 4×4×4 k-mesh, bands at 2 k-points): 1.7 min on 16 vCPUs (Intel Xeon).", "Together these used 38 vCPU-minutes."]}}